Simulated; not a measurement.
{"formula": "Rb3K2AuBi2", "space_group": "R-3m", "property": "effective masses", "method": {"name": "r²SCAN+rVV10 without spin–orbit coupling or phonons, as the bare bands' conductivity masses, averaged over each edge's carriers at 300 K", "program": "The DFT code and BoltzTraP2 26.3.1", "known_error": "In our tests on two lead chalcogenides, of whose gaps spin–orbit coupling takes much, masses without it were about four times the measured ones or more."}, "notes": ["A carrier's mass is the harmonic mean over directions.", "The distance to the next band is the least at one k-point, among the states within 0.1 eV of the edge.", "Spin–orbit coupling splits a degenerate valence top, and can make the holes' density-of-states mass lighter.", "Coordinates of k are in the reciprocal axes of the conventional cell.", "The remaining notes are on the crystal's structure and ground state.", "The ground state's two gaps alone don't show whether spin–orbit coupling has inverted the bands.", "Without spin–orbit coupling, the gap in r²SCAN+rVV10 of a compound of Pb, Bi or Po can be far wider than the real one, as it is in PbTe and Bi₂Te₃.", "With spin–orbit coupling a gap in r²SCAN+rVV10 is usually too narrow, unless the bands are inverted, so it needn't be nearer the real one than the gap without."], "caution": "Some of these results are doubtful; see the notes after them.", "values": {"electron_mass_mₑ": 0.18, "electron_masses_by_direction_mₑ": {"in the ab plane": 0.2, "along c": 0.14}, "electron_density_of_states_mass_mₑ": 0.17, "effective_density_of_conduction_states_at_300_K_per_cm3": 1.8e+18, "conduction_bottom_at": "Γ", "distance_to_the_next_conduction_band_eV": 1.43, "hole_mass_mₑ": 1.8, "hole_masses_by_direction_mₑ": {"in the ab plane": 3.0, "along c": 0.97}, "hole_density_of_states_mass_mₑ": 3.5, "effective_density_of_valence_states_at_300_K_per_cm3": 1.6e+20, "valence_top_at": "zone-boundary point k = (0, 0, 1.5)", "distance_to_the_next_valence_band_eV": 0.0}, "structure": {"cell": {"a": 6.095, "c": 29.401}, "sites": [["Rb", "3a", 0, 0, 0], ["Rb", "6c", 0, 0, 0.1366], ["K", "6c", 0, 0, 0.2835], ["Au", "3b", 0, 0, 0.5], ["Bi", "6c", 0, 0, 0.407]], "relaxed_in": "r²SCAN+rVV10", "starting_structure": "a guess, made by putting other elements into another crystal's structure, and relaxing or resizing it with learned potentials"}, "ground_state": {"method": "r²SCAN+rVV10", "program": "dft", "energy_above_hull_meV_per_atom": 0, "magnetic_order": "none"}, "notes_on_the_results": {"notes": ["Spin–orbit coupling, which is left out, takes much of HSE06's gap, so the real masses may be far from these, and even several times lighter.", "Two bands meet at the valence top, to within 5 meV.", "Spin–orbit coupling may invert these bands, which would make these masses false."]}, "run_times": {"this_property": ["r²SCAN+rVV10 single point with band energies (8 atoms, 108 k-points, bands at 28 k-points): 20 s on 4 vCPUs (Intel Xeon).", "r²SCAN+rVV10 single point with band energies, 5 runs (8 atoms, 108 k-points): from 12 s (bands at 176 k-points) to 17 s (bands at 320 k-points) on 16 vCPUs, summing to 73 s.", "BoltzTraP2, band interpolation and Boltzmann transport (8 atoms, 3 bands, 417 irreducible k-points): 14 s on 4 vCPUs (AMD EPYC).", "Together these used 22 vCPU-minutes."]}}